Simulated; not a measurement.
{"formula": "CsBBr3", "space_group": "Pnnm", "property": "orbital make-up of the electronic states", "method": {"name": "r²SCAN+rVV10, with Löwdin's projections of the states", "program": "our DFT code", "known_error": "In our tests on 61 crystals, our DFT code and VASP agreed within 0.05 eV on a centre and 1 point on a share nine times in ten, but another choice of orbitals often changes a share by 10 to 60% of itself, and typically moves a centre by 0.1 eV, or by 0.3 for an early metal's d and 0.7 for a metal's p."}, "notes": ["Our DFT code projects the states on free atoms' orbitals, made orthogonal by Löwdin's method, and our own script averages over energy, so counts and shares are approximate.", "A shell's centre is the mean energy of the middle 80% of its filled states, over all its element's atoms, and its marks are the means around their 10% and 90% points. Its count includes its share of the bonds, so a formally empty shell has one too.", "Energies are from the valence-band top, and states are counted down to −17 eV. A shell may have gaps between its marks, so its centre is a mean and needn't be a level. Weight in a distant band can pull a mark far out, and the centre too.", "The shares of the highest filled and the lowest empty state are means over any states that are degenerate with them. Those within 0.3 eV can differ, since a flatter band nearby can outweigh that state.", "The empty d shell of Cs isn't projected on, so the other atoms' shares take in part of that weight.", "These states are calculated without spin–orbit coupling, which would split Br 4p and Cs 5p.", "The remaining notes are on the crystal's structure and ground state.", "The gap of a halide in r²SCAN+rVV10 is typically 25 to 35% too narrow, by our tests."], "caution": "Some of these results are doubtful; see the notes after them.", "structure": {"cell": {"a": 7.752, "b": 10.601, "c": 7.376}, "sites": [["Cs", "4g", 0.0157, 0.2455, 0], ["B", "4g", 0.4091, 0.5448, 0], ["Br", "4g", 0.467, 0.7351, 0], ["Br", "8h", 0.2419, 0.0087, 0.2747]], "relaxed_in": "r²SCAN+rVV10", "starting_structure": "a calculated one from the Alexandria database"}, "values": {"filled_shells": {"Cs 5p": {"electrons_per_atom": 6.0, "centre_eV": -6.75, "lower_mark_eV": -6.8, "upper_mark_eV": -6.5}, "B 2p": {"electrons_per_atom": 2.2, "centre_eV": null, "lower_mark_eV": null, "upper_mark_eV": -0.9}, "Br 4p": {"electrons_per_atom": 5.3, "centre_eV": -1.74, "lower_mark_eV": -4.5, "upper_mark_eV": -0.5}}, "shares_within_0.3_eV_of_the_valence_band_top_percent": {"Br 4p": 68, "B 2p": 24, "the rest": 8}, "shares_within_0.3_eV_of_the_conduction_band_bottom_percent": {"B 2p": 34, "Br 4p": 26, "the rest": 41}, "shares_of_the_highest_filled_state_percent": {"Br 4p": 68, "B 2p": 25, "the rest": 8}, "shares_of_the_lowest_empty_state_percent": {"B 2p": 29, "Br 4p": 27, "the rest": 44}}, "ground_state": {"method": "r²SCAN+rVV10", "program": "our DFT code", "energy_above_hull_meV_per_atom": 5, "magnetic_order": "none"}, "notes_on_the_results": {"notes": ["Part of B 2p lies far down, among the s bands, which pull its lower mark down to −14.2 eV, and can pull its centre too, which comes out at −5.15 eV, so neither is given as a value.", "The highest energy at which Cs 5p holds most of the states is −6.61 eV, and the next band begins 1.00 eV above that.", "The rest of the states lies in shells that aren't named, such as most elements' outer s, or in no orbital, as between the atoms. At the conduction-band bottom it is so large that the named shells are a poor description. Most metals' empty p shells aren't projected on, so their neighbours' counts and shares take in part of that weight."]}, "run_times": {"this_property": ["Our DFT code, r²SCAN+rVV10 single point with density of states (20 atoms, 48 k-points, 336-point k-mesh for the density of states): 51 s on 16 vCPUs (Intel Xeon)."]}}